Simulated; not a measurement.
{"series": "Loss of NHtBu from B(NHtBu)Z2 as a radical, in the gas", "what_changes": "the ligand Z, which stays", "about": "These values are gathered from the members' own records, and the series may have further members that aren't given here. A pair of members is compared in the methods that have both. The methods disagree on it if two put it in opposite orders, each by more than any stated margin, and it's otherwise too close to tell if one is within that margin. Signs are counted likewise. A percentage is null where the mean size is within the margin. Agreement between methods doesn't show that they're right.", "quantities": [{"quantity": "the reaction's enthalpy at 298 K, in kJ/mol", "methods_and_checks": ["Single points, in Gaussian bases, on PBE0-D3(BJ) structures, with shared vibrational and spin–orbit terms. CCSD(T) is in a triple-zeta basis, with MP2's correction to quadruple zeta. A member may never have been made. The check that follows covers only the members that are marked as within it. On 36 measured main-group bond enthalpies (nearly all to H, halogens or alkyls, and none of them to Ga or In), ωB97M-V is off by a mean of 10 kJ/mol (3.1%), and passes the marks that were set beforehand."], "members": [{"member": "BH2(NHtBu) (Z = H)", "ωB97M-V": 578.4, "PBE0-D3(BJ)": 561.7, "r²SCAN-D4": 544.1, "ωB97M(2)": 578.0, "CCSD(T)": 568.4}, {"member": "BMe2(NHtBu) (Z = Me)", "ωB97M-V": 542.7, "PBE0-D3(BJ)": 520.2, "r²SCAN-D4": 500.5, "ωB97M(2)": 544.7, "CCSD(T)": 538.7}, {"member": "BCl2(NHtBu) (Z = Cl)", "ωB97M-V": 549.5, "PBE0-D3(BJ)": 526.1, "r²SCAN-D4": 504.2, "ωB97M(2)": 549.0, "CCSD(T)": 539.5}, {"member": "B(NHtBu)3 (Z = NHtBu, tert-butylamido)", "ωB97M-V": 482.7, "PBE0-D3(BJ)": 452.4, "r²SCAN-D4": 432.3, "ωB97M(2)": 478.2, "CCSD(T)": 473.0}], "agreement": {"margin": 4.0, "all methods": {"on_each_member's_sign": {"agree": 4, "disagree": 0}, "on_each_pair's_order": {"agree": 5, "disagree": 0, "too_close_to_tell": 1}}, "PBE0-D3(BJ) against ωB97M-V": {"on_each_member's_sign": {"agree": 4, "disagree": 0}, "on_each_pair's_order": {"agree": 6, "disagree": 0}, "mean_difference": -23.2, "mean_absolute_difference_as_percent_of_the_mean_size": 4.3, "mean_absolute_difference_in_changes_between_members_as_percent_of_their_mean_size": 14.2}, "r²SCAN-D4 against ωB97M-V": {"on_each_member's_sign": {"agree": 4, "disagree": 0}, "on_each_pair's_order": {"agree": 5, "disagree": 0, "too_close_to_tell": 1}, "mean_difference": -43.0, "mean_absolute_difference_as_percent_of_the_mean_size": 8.0, "mean_absolute_difference_in_changes_between_members_as_percent_of_their_mean_size": 17.5}, "ωB97M(2) against ωB97M-V": {"on_each_member's_sign": {"agree": 4, "disagree": 0}, "on_each_pair's_order": {"agree": 6, "disagree": 0}, "mean_difference": -0.85, "mean_absolute_difference_as_percent_of_the_mean_size": 0.3, "mean_absolute_difference_in_changes_between_members_as_percent_of_their_mean_size": 6.7}, "CCSD(T) against ωB97M-V": {"on_each_member's_sign": {"agree": 4, "disagree": 0}, "on_each_pair's_order": {"agree": 5, "disagree": 0, "too_close_to_tell": 1}, "mean_difference": -8.42, "mean_absolute_difference_as_percent_of_the_mean_size": 1.6, "mean_absolute_difference_in_changes_between_members_as_percent_of_their_mean_size": 6.2}}}, {"quantity": "the length of the bond that breaks, in Å", "methods_and_checks": ["Relaxed in PBE0-D3(BJ), in the DFT code. On 33 measured gas-phase bond lengths, PBE0-D3(BJ) is off by a mean of 0.009 Å (0.5%), and passes the marks that were set beforehand."], "members": [{"member": "BH2(NHtBu) (Z = H)", "PBE0-D3(BJ)": 1.384}, {"member": "BMe2(NHtBu) (Z = Me)", "PBE0-D3(BJ)": 1.401}, {"member": "BCl2(NHtBu) (Z = Cl)", "PBE0-D3(BJ)": 1.384}, {"member": "B(NHtBu)3 (Z = NHtBu, tert-butylamido)", "PBE0-D3(BJ)": 1.433}]}]}